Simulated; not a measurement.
{"formula": "TaBO4", "space_group": "I4_1/amd", "property": "refractive index and optical absorption", "method": {"name": "r²SCAN by independent particles, moved to HSE06's gap, without excitons, local fields, phonons or spin–orbit coupling", "program": "dft", "known_error": "In our tests on 54 crystals with direct gaps over 1.2 eV, it missed the refractive index measured below the gap by 3% on average, while Abbe numbers were about a quarter too high, and absorption near the edge was often only half the measured."}, "notes": ["The onsets share the error of HSE06's gap. In our tests on 35 oxides of early transition metals to which it gave over 4 eV, HSE06's gap was always wider than the measured one, mostly an edge of absorption, by 1.0 eV on average.", "The remaining notes are on the crystal's structure and ground state.", "In a wide-gap oxide of Ti, V, Nb, Ta, Mo or W, the gap in r²SCAN is typically 0 to 15% below the measured edge of absorption, by our tests."], "structure": {"origin_choice": 2, "cell": {"a": 6.223, "c": 5.481}, "sites": [["Ta", "4a", 0, 0.75, 0.125], ["B", "4b", 0, 0.25, 0.375], ["O", "16h", 0, 0.0715, 0.1997]], "relaxed_in": "r²SCAN", "starting_structure": "a measured one from the Crystallography Open Database"}, "values": {"refractive_index_at_long_wavelengths": 2.09, "electronic_permittivity": 4.39, "refractive_index_at_589_nm": 2.13, "refractive_index_at_589_nm_by_polarisation": {"across c": 2.11, "along c": 2.17}, "birefringence_at_long_wavelengths": 0.061, "birefringence_at_589_nm": 0.059, "abbe_number": 40, "onset_of_direct_absorption_at_1_per_μm_eV": 5.43, "onset_above_band_gap_eV": 0.18, "onset_of_direct_absorption_at_10_per_μm_eV": 5.75, "direct_absorption_at_589_nm_per_μm": 0, "efficiency_of_an_ideal_solar_cell_0.5_μm_thick_by_direct_absorption_percent": 0.0}, "ground_state": {"method": "r²SCAN", "program": "dft", "energy_above_hull_meV_per_atom": 0, "magnetic_order": "none"}, "notes_on_the_results": {"notes": ["Every transition is moved up by 1.22 eV, which makes the least direct gap 5.29 eV, as in HSE06. The band gap in HSE06 is 5.25 eV, and without phonons nothing is absorbed between the two.", "The transition across r²SCAN's least direct gap, at Γ, is weak: its Kane energy 2|p|²/m is 0.08 eV, as a mean over polarisations (0.00 across c and 0.25 along c). The first transition at that point whose mean Kane energy is 1 eV or more lies 0.46 eV higher.", "Some polarisation reaches 1 per μm at 5.31 eV, and at 5.48 eV all of them do, a spread of 0.17 eV. By axis, it is first reached at 5.48 eV across c and 5.31 eV along c.", "Up to 12 eV, the mean ε₂, smoothed, has peaks of 6.2 at 6.4 eV, 4.7 at 7.9 eV, 5.3 at 9.6 eV and 6.5 at 10.9 eV."]}, "run_times": {"this_property": ["HSE06 single point with band energies, 2 runs (12 atoms, 45 k-points): 12 s (bands at 1 k-point) and 26 s (bands at 2 k-points) on 16 vCPUs.", "r²SCAN single point with independent-particle optics, 2 runs (12 atoms, 192 k-points): 7 s (1 k-point for the optics, 29 empty bands) and 54 s (38 empty bands) on 4 vCPUs (AMD EPYC).", "Together these used 14 vCPU-minutes."]}}